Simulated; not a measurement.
{"formula": "LaYRu", "space_group": "P-62m", "property": "relaxed structure and formation energy", "method": {"name": "r²SCAN", "program": "dft", "known_error": "On alloys and other crystals with few anions or none in our tests, it missed measured formation enthalpies by 0.05 eV per atom and volumes by 1.5% on average. Its competing phases and elements may have used any of our builds. Put on one zero, their energies agreed within 0.13 meV per atom in nine of ten, but about one magnetic run in fifty ended in another state."}, "notes": ["A learned potential took the relaxation's first steps, and DFT finished it. No distortion of lower symmetry was looked for, except any that an order of spins or orbitals brings, so the crystal may be unstable against one.", "The hull is built from a list of measured and predicted phases of these elements, in the same method. Most of those were relaxed by a learned potential and then loosely by DFT, which in a few left the potential's cell as it was.", "In our tests the cohesive energies of 22 transition metals missed by 0.4 eV per atom on average, and a compound carries its elements' errors in proportion.", "The states at the Fermi level are averaged over about 0.1 eV.", "A label such as Ru1 counts that element's sites, in the structure's order.", "The formation energy is relative to double hcp La, hcp Y (ferromagnetic in r²SCAN, unlike the real metal; the moments lower that metal by about 40 meV per Y atom) and hcp Ru.", "Our list of phases has no other structure of this formula, so none was compared."], "structure": {"cell": {"a": 7.686, "c": 4.494}, "sites": [["La", "3f", 0.4146, 0, 0], ["Y", "3g", 0.7445, 0, 0.5], ["Ru", "1a", 0, 0, 0], ["Ru", "2d", "1/3", "2/3", 0.5]], "relaxed_in": "r²SCAN", "before_relaxation": {"source": "a calculated one from the Alexandria database", "space_group": "P-62m", "cell": {"a": 7.742, "c": 4.462}, "sites": [["La", "3f", 0.4148, 0, 0], ["Y", "3g", 0.7458, 0, 0.5], ["Ru", "1a", 0, 0, 0], ["Ru", "2d", "1/3", "2/3", 0.5]]}}, "values": {"formation_energy_eV_per_atom": -0.214, "energy_above_hull_meV_per_atom": 109, "cohesive_energy_eV_per_atom": 5.0, "band_gap_eV": 0.0, "states_at_fermi_level_per_eV_per_atom": 0.71, "unenhanced_sommerfeld_coefficient_mJ_per_K2_per_mol_of_atoms": 1.67, "density_g_per_cm3": 7.13, "volume_Å3_per_atom": 25.55, "magnetic_order": "none", "dimensions_of_bonding": 3, "is_polar": false, "nearest_neighbours_Å": {"Y–Ru": 2.91, "La–Ru": 3.19}, "neighbours": {"La": "5 Ru (1 at 3.19 and 4 at 3.23 Å), 6 Y (2 at 3.39 and 4 at 3.58 Å) and 4 La at 4.01 Å", "Y": "4 Ru (2 at 2.91 and 2 at 2.98 Å), 6 La (2 at 3.39 and 4 at 3.58 Å) and 2 Y at 3.40 Å", "Ru1": "6 Y at 2.98 Å and 3 La at 3.19 Å", "Ru2": "3 Y at 2.91 Å and 6 La at 3.23 Å"}, "lowest_mixture_of_other_formulas": [{"formula": "La2Ru", "space_group": "Pnma", "share_of_atoms": 0.5, "formation_energy_eV_per_atom": -0.319, "structure_is_from": "OQMD"}, {"formula": "Y7Ru3", "space_group": "Pnma", "share_of_atoms": 0.333, "formation_energy_eV_per_atom": -0.326, "structure_is_by_analogy": true}, {"formula": "Y3Ru2", "space_group": "I4/mmm", "share_of_atoms": 0.167, "formation_energy_eV_per_atom": -0.331, "structure_is_by_analogy": true}], "energy_above_that_mixture_meV_per_atom": 109}, "notes_on_the_results": {"notes": ["No lower state came from starting with parallel or opposed spins."]}, "run_times": {"relaxation_and_ground_state": ["The learned potential PET-MAD, first guess at the structure, which DFT may not use (9 atoms): 17 s on 4 vCPUs (AMD EPYC).", "r²SCAN single point, 9 runs: from 11 s (9 atoms, 200 k-points, light settings) to 70 s (18 atoms, 100 k-points, spin-polarised, light settings) on 4 vCPUs (Intel Xeon), summing to 5.6 min.", "r²SCAN single point, 3 runs (18 atoms, spin-polarised, light settings): from 37 s to 51 s (both of those: 144 k-points) on 16 vCPUs (Intel Xeon), summing to 2.1 min.", "r²SCAN relaxation (9 atoms, 225 k-points, 7 steps): 30 s on 4 vCPUs (Intel Xeon).", "r²SCAN single point with band energies (9 atoms, 225 k-points, bands at 116 k-points): 18 s on 16 vCPUs (Intel Xeon).", "Together these used 64 vCPU-minutes."]}}